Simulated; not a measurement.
{"formula": "FeTi6N4", "space_group": "Cmcm", "property": "relaxed structure and formation energy", "method": {"name": "r²SCAN", "program": "dft", "known_error": "On compounds other than oxides and halides in our tests, it missed measured formation enthalpies by 0.06 eV per atom and volumes by 1.6% on average. Its competing phases and elements may have used any of our builds. Put on one zero, their energies agreed within 0.13 meV per atom in nine of ten, but about one magnetic run in fifty ended in another state."}, "notes": ["A learned potential took the relaxation's first steps, and DFT finished it. No distortion of lower symmetry was looked for, except any that an order of spins or orbitals brings, so the crystal may be unstable against one.", "The hull is built from a list of measured and predicted phases of these elements, in the same method. Most of those were relaxed by a learned potential and then loosely by DFT, which in a few left the potential's cell as it was.", "In our tests the cohesive energies of 22 transition metals missed by 0.4 eV per atom on average, and a compound carries its elements' errors in proportion.", "The states at the Fermi level are averaged over about 0.1 eV.", "A label such as Ti1 counts that element's sites, in the structure's order.", "Our list of phases has no other structure of this formula, so none was compared."], "structure": {"cell": {"a": 2.988, "b": 10.12, "c": 15.78}, "sites": [["Fe", "4c", 0, 0.1636, 0.25], ["Ti", "4a", 0, 0, 0], ["Ti", "4c", 0, 0.8442, 0.25], ["Ti", "8f", 0, 0.2758, 0.0814], ["Ti", "8f", 0, 0.4564, 0.6541], ["N", "8f", 0, 0.0924, 0.621], ["N", "8f", 0, 0.3618, 0.5395]], "relaxed_in": "r²SCAN", "before_relaxation": {"source": "a calculated one from the Alexandria database", "space_group": "Cmcm", "cell": {"a": 3.003, "b": 10.177, "c": 15.854}, "sites": [["Fe", "4c", 0, 0.163, 0.25], ["Ti", "4a", 0, 0, 0], ["Ti", "4c", 0, 0.8433, 0.25], ["Ti", "8f", 0, 0.2764, 0.0808], ["Ti", "8f", 0, 0.457, 0.6532], ["N", "8f", 0, 0.0923, 0.6216], ["N", "8f", 0, 0.3616, 0.5395]]}}, "values": {"formation_energy_eV_per_atom": -1.493, "energy_above_hull_meV_per_atom": 43, "cohesive_energy_eV_per_atom": 6.21, "band_gap_eV": 0.0, "states_at_fermi_level_per_eV_per_atom": 0.44, "unenhanced_sommerfeld_coefficient_mJ_per_K2_per_mol_of_atoms": 1.03, "density_g_per_cm3": 5.56, "volume_Å3_per_atom": 10.84, "magnetic_order": "none", "list_of_orders": [{"order": "no moments", "energy_meV_per_magnetic_atom": 0}, {"order": "spins opposed in all of the Fe–Fe pairs at 5.28 Å (0.9 μB on Fe)", "energy_meV_per_magnetic_atom": 4.0}], "dimensions_of_bonding": 3, "is_polar": false, "nearest_neighbours_Å": {"Ti–N": 2.05, "Fe–Ti": 2.36}, "neighbours": {"Fe": "8 Ti (2 at 2.36, 4 at 2.45 and 2 at 2.89 Å)", "Ti1": "6 N (2 at 2.13 and 4 at 2.14 Å) and 12 Ti at 2.89 to 3.07 Å [TiN₆ octahedron]", "Ti2": "2 N at 2.13 Å (145° apart), 2 Fe at 2.36 Å and 10 Ti (4 at 2.93, 2 at 2.99 and 4 at 3.13 Å)", "Ti3": "5 N (3 at 2.10 and 2 at 2.15 Å), 1 Fe at 2.89 Å and 12 Ti at 2.94 to 3.13 Å", "Ti4": "3 N (1 at 2.05 and 2 at 2.10 Å), 2 Fe at 2.45 Å and 10 Ti at 2.89 to 3.03 Å", "N1 and N2": "6 Ti at 2.05 to 2.15 Å"}, "shortest_distances_of_other_pairs_Å": {"Fe–Fe": 2.99}, "lowest_mixture_of_other_formulas": [{"formula": "Ti6N5", "space_group": "C2/m", "share_of_atoms": 0.625, "formation_energy_eV_per_atom": -1.854, "structure_is_from": "Alexandria"}, {"formula": "Ti2N", "space_group": "P4_2/mnm", "share_of_atoms": 0.239, "formation_energy_eV_per_atom": -1.458, "structure_is_from": "the Materials Project"}, {"formula": "TiFe2", "space_group": "Fd-3m", "share_of_atoms": 0.136, "formation_energy_eV_per_atom": -0.218, "structure_is_by_analogy": true}], "energy_above_that_mixture_meV_per_atom": 43}, "notes_on_the_results": {"notes": ["Through its 2 to 6 N, each Ti shares edges with 0 to 12 Ti, and corners with 6 to 10 Ti (Ti–N–Ti 88 to 179°). That count leaves out Fe.", "The formation energy is relative to ferromagnetic bcc Fe, ω-Ti (lower in r²SCAN than its usual form) and N₂ molecules.", "The TiFe₂ in the mixture lies 7 meV per atom below a measured form, which is in space group P6_3/mmc (COD 1539904).", "The relaxed crystal is itself among the listed phases, one from Alexandria.", "This is the lowest state found from 13 collinear starts. The list's distances and energies, per Fe, are from rougher runs with fewer k-points, on the structure relaxed from parallel spins. With the two compared states relaxed and with the full k-points, the best magnetic state is antiferromagnetic, with moments of up to 1.1 μB, and lies 3.1 meV per Fe higher."]}, "run_times": {"relaxation_and_ground_state": ["The learned potential PET-OMat, first guess at the structure, which DFT may not use (22 atoms): 10 s on 4 vCPUs (AMD EPYC).", "r²SCAN single point, 2 runs (22 atoms): 19 s (160 k-points, light settings) and 42 s (48 k-points, spin-polarised) on 4 vCPUs (AMD EPYC).", "r²SCAN single point, 16 runs: from 19 s (22 atoms, 480 k-points) to 94 s (44 atoms, 216 k-points, spin-polarised) on 16 vCPUs (AMD EPYC), summing to 11 min.", "r²SCAN relaxation, 9 runs (spin-polarised): from 53 s (22 atoms, 216 k-points, 6 steps) to 5.0 min (44 atoms, 84 k-points, 9 steps) on 16 vCPUs, summing to 19 min.", "r²SCAN single point with band energies (22 atoms, 216 k-points, bands at 188 k-points): 24 s on 16 vCPUs (AMD EPYC).", "Together these used 8.1 vCPU-hours."]}}